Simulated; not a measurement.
{"formula": "C36H38", "space_group": "P-1", "property": "band gap", "method": {"name": "HSE06, without phonons or spin–orbit coupling, but for the values that name the coupling", "program": "dft", "known_error": ""}, "notes": ["Coordinates of k are in the reciprocal axes of the conventional cell."], "structure": {"cell": {"a": 6.248, "b": 9.406, "c": 11.374, "alpha": 103.04, "beta": 93.41, "gamma": 106.09}, "sites": [["C", "2i", 0.0212, 0.4089, 0.2226], ["C", "2i", 0.041, 0.4683, 0.4434], ["C", "2i", 0.0545, 0.5307, 0.6713], ["C", "2i", 0.1786, 0.9962, 0.6403], ["C", "2i", 0.1981, 0.3439, 0.2256], ["C", "2i", 0.2045, 0.2258, 0.8087], ["C", "2i", 0.2178, 0.4036, 0.4452], ["C", "2i", 0.2336, 0.1706, 0.675], ["C", "2i", 0.2729, 0.2833, 0.1156], ["C", "2i", 0.2949, 0.3428, 0.3397], ["C", "2i", 0.3048, 0.0027, 0.8554], ["C", "2i", 0.3241, 0.2337, 0.0169], ["C", "2i", 0.3359, 0.9487, 0.7218], ["C", "2i", 0.3629, 0.1792, 0.8924], ["C", "2i", 0.3646, 0.8046, 0.2614], ["C", "2i", 0.3919, 0.749, 0.1273], ["C", "2i", 0.4196, 0.979, 0.2948], ["C", "2i", 0.4772, 0.2431, 0.6577], ["H", "2i", 0.0036, 0.9429, 0.6504], ["H", "2i", 0.0322, 0.1757, 0.8244], ["H", "2i", 0.0569, 0.5892, 0.8646], ["H", "2i", 0.1188, 0.2045, 0.6179], ["H", "2i", 0.1313, 0.9526, 0.8701], ["H", "2i", 0.1923, 0.483, 0.6792], ["H", "2i", 0.1981, 0.9557, 0.5444], ["H", "2i", 0.1918, 0.7521, 0.2751], ["H", "2i", 0.2408, 0.3504, 0.8352], ["H", "2i", 0.2999, 0.4006, 0.5306], ["H", "2i", 0.2951, 0.824, 0.6979], ["H", "2i", 0.2779, 0.7817, 0.0688], ["H", "2i", 0.3072, 0.0138, 0.2369], ["H", "2i", 0.3513, 0.6241, 0.1006], ["H", "2i", 0.3924, 0.0199, 0.3892], ["H", "2i", 0.4136, 0.9656, 0.9131], ["H", "2i", 0.4324, 0.2941, 0.3448], ["H", "2i", 0.5023, 0.2075, 0.5622], ["H", "2i", 0.4808, 0.632, 0.3181]], "relaxed_in": "r²SCAN+rVV10", "starting_structure": "a measured one from the Crystallography Open Database"}, "values": {"band_gap_eV": 3.35, "gap_type": "direct", "valence_top_at": "zone-boundary point k = (0.5, −0.5, 0.5)", "conduction_bottom_at": "zone-boundary point k = (0.5, −0.5, 0.5)", "least_direct_gap_eV": 3.35, "band_gap_with_spin_orbit_eV": 3.36}, "ground_state": {"method": "r²SCAN+rVV10", "program": "dft", "energy_above_hull_meV_per_atom": 142, "band_gap_eV": 2.75, "magnetic_order": "none"}, "notes_on_the_results": {"notes": ["The conduction bands are as low at the zone-boundary point k = (0.5, −0.5, 0), to within 0.01 eV.", "The gap with spin–orbit coupling is HSE06's, plus the 0.01 eV that the coupling adds to the gap in r²SCAN on this structure.", "The remaining notes are on the crystal's structure and ground state.", "Its volume ends 5% smaller than in the measured structure from which it began. The calculation leaves out thermal and zero-point expansion."]}, "run_times": {"this_property": ["HSE06 single point with band energies (74 atoms, 16 k-points, bands at 4 k-points): 46 s on 32 vCPUs (Intel Xeon).", "r²SCAN single point, 2 runs (74 atoms): 11 s (16 k-points) and 43 s (72 k-points) on 16 vCPUs (Intel Xeon).", "r²SCAN single point with band energies, 3 runs (74 atoms, 16 k-points): from 14 s (bands at 15 k-points) to 41 s (bands at 86 k-points) on 16 vCPUs (Intel Xeon), summing to 80 s.", "r²SCAN+SOC single point with band energies (74 atoms, 16 k-points, with a search for the band edges over many further k-points): 29 s on 16 vCPUs (Intel Xeon).", "Together these used 68 vCPU-minutes.", "Of these, the runs added for a study of the band edges with spin–orbit coupling (methods run: r²SCAN, r²SCAN+SOC) used 43 vCPU-minutes.", "A calculation may also rest on runs that weren't added for it."]}}